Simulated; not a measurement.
{"formula": "Au", "space_group": "Fm-3m", "property": "dilute substitutional solute", "of": {"solute": "Mn"}, "method": {"name": "r²SCAN supercell, relaxed in a fixed cell and corrected for its strain", "program": "dft", "known_error": "In pure non-magnetic metals, plain r²SCAN missed 22 measured heats of solution by 0.13 eV on average and up to 0.5, 32 changes of volume by 0.6 Å³ and up to 3.8, with transition metals' the worst, and 18 bindings with a vacancy by 0.07 eV and up to 0.2, and all three heats at saturation were 0.3 to 0.7 eV too high."}, "notes": ["One atom of Mn took the place of one of Au in a supercell of 48 atoms that repeats every 10.1 Å, and the atoms were relaxed in the fixed cell.", "No site between the atoms was calculated. Each relaxation kept its starting symmetry, so a lower form with less would have been missed. Zero-point motion and the entropy of vibrations are left out.", "The values leave out spin–orbit coupling."], "structure": {"cell": {"a": 4.124}, "sites": [["Au", "4a", 0, 0, 0]], "relaxed_in": "r²SCAN", "starting_structure": "a measured one from the Crystallography Open Database"}, "values": {"replaces": "Au", "heat_of_solution_from_its_element_eV": -0.87, "heat_of_solution_at_saturation_eV": 0.13, "change_of_volume_Å3_per_solute_atom": -1.8, "solute_moment_μB": 4.4}, "ground_state": {"method": "r²SCAN", "program": "dft", "energy_above_hull_meV_per_atom": 0, "magnetic_order": "none"}, "notes_on_the_results": {"notes": ["Its heat of solution is −0.87 eV, counted from antiferromagnetic δ-Mn (space group Im-3m, lower in r²SCAN than its usual form), so dissolving it gives off heat. At saturation the heat is 0.13 eV, with a chemical potential, counted from the element at 0 K, of −0.99 eV for Mn, in equilibrium with solid MnAu₄ from the Materials Project. The higher that is, the less dissolves.", "Relaxing moves the nearest atoms: 12 Au by 0.04 Å inwards on average. By the cell's stress and the host's bulk modulus, each atom of Mn would shrink the crystal by 1.8 Å³, or 10% of a mean atom's volume. The Mn has a moment of 4.37 μB. A real solute's may fluctuate or be screened, which this calculation can't show, and its size and heat depend on it. The cell has a net moment of 4.54 μB, along the solute's."]}, "run_times": {"this_property": ["Choice of a supercell: 2 s on 16 vCPUs (AMD EPYC).", "r²SCAN single point, 3 runs (1 atom, 8,640 k-points): 40 to 45 s each on 4 vCPUs (AMD EPYC), summing to 2.2 min.", "r²SCAN single point, 2 runs (48 atoms, spin-polarised): 72 s (3×3×3 k-mesh) and 6.4 min (180 k-points) on 16 vCPUs (AMD EPYC).", "r²SCAN relaxation in a fixed cell, 3 runs (48 atoms, 3×3×3 k-mesh): from 43 s (3 steps) to 1.7 min (spin-polarised, 4 steps) on 16 vCPUs (AMD EPYC), summing to 3.9 min.", "Together these used 3.2 vCPU-hours.", "Its runs, timed or not, include those on the perfect crystal, but not any shared ones behind its elements' energies and its competing phases."]}}